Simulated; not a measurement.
{"property": "core-level binding energies and their shifts (XPS)", "surface": "amorphous SiO₂ with 4.1 Si–CH₃ per nm²", "species": "CCTBA (dicobalt hexacarbonyl tert-butylacetylene), adsorbed whole. No atom of it is within bonding distance of the surface, and it has no ordinary hydrogen bond.", "structure_from": "r²SCAN+rVV10 in our DFT code relaxed it, after a search with a learned potential. It's the lowest structure found in which the adsorbate stays whole, and its reactions, which may lead lower, weren't searched for. In that functional it lies at -0.72 eV from the clean slab and the free adsorbate.", "series": ["Core levels after adsorption of CCTBA on the metals, nitrides and oxides that meet in selective deposition, changing the surface", "Core levels after adsorption of CCTBA on amorphous SiO₂, changing how the surface is ended"], "slab": "The slab was cut from a glass that the learned potential PET-MAD-S 1.6 quenched from the melt, and that r²SCAN+rVV10 relaxed to zero stress. Its lower part is held, and the cut bonds there are capped with H or OH. That potential chose which silanols to condense, and annealed the top, and r²SCAN+rVV10 then chose among several forms. CH₃ took the place of every silanol's OH, and one Si bears two. Here its cell has 60 O, 29 Si, 34 H, 18 C and 2 Co in all, on 1.45 nm², which makes 0.69 of the added species per nm². This is one patch of 1.5 nm² of one glass, whose sites differ from each other and from other patches'. It has strained small rings, and hollows about 5 Å deep. Its CH₃ are crowded, so taking one off can also release strain.", "definition": "A binding energy is the energy that takes one electron out of that atom's core shell, with the other electrons relaxed and the nuclei held, as in the main line of an X-ray photoelectron spectrum (XPS). It counts from the clean face's vacuum level, with the substrate's own lines held where they are on the clean face, as spectra are aligned in practice. A measured spectrum counts from the sample's Fermi level, and so lies several eV lower, so it's the distances between the lines here, the substrate's included, that compare with one. A shift is this line less the other, so that a positive one is a higher binding energy. Its initial-state part is the change in the depth of the shell's Kohn–Sham level without a hole, and its final-state part is the rest, which is negative where the hole is better screened. Satellites, multiplets and vibrations are left out.", "method": "Plane-wave PAW DFT in VASP 6.6.1, in r²SCAN, HSE06 and PBEsol, all on that one structure, with a cutoff of 450 eV, real-space projectors, Gaussian smearing of 0.05 eV, the Γ point, and the Coulomb kernel cut off across the vacuum. The PAW files are O, Si_GW, H, C and Co. Each energy is the difference of two self-consistent total energies, with and without the hole (ΔSCF). The hole is spherical and has no spin, and the rest of the core is frozen. The runs have no spin. The electron leaves the slab. Our own classical correction turns the thin slab, with a hole in every cell, into a thick solid with one hole. It treats the hole as a charge in a layered dielectric (after Komsa and Pasquarello, Phys. Rev. Lett. 110, 095505, 2013), whose permittivity is the slab's own answer to a field in r²SCAN. With a hole the bands' fillings are held, with few or no empty bands, so VASP's warnings of too few bands and of their order are expected. The energy is minimised until a step gains under 3 meV, or for at most 16 steps (twice, if those still gain over 30), in PBEsol from the ground state's orbitals, and then in each other functional from the last one's. That aims at the state which grows out of the ground state, though where the hole pulls an empty level down, electrons can drift into it. Charges are Bader's, from critic2, and count the hole's own. They're only a rough guide to a shift, since a hole makes its atom's basin swell, and the border between two atoms of one element moves easily. So a species' gain of Bader electrons overstates what the hole draws from the slab, most of all where its atom is bonded to the surface. A bond here is a distance within about 0.4 Å of the sum of two covalent radii.", "scale": "The calculation gives only differences, so each functional is made to match one measured line of each element, which no shift depends on: Co 2p3/2 at 778.06 eV from the Fermi level in CoTe₂ (as given by Shelke et al., 2025), with HSE06 made to match r²SCAN on CoCp(CO)2 gas instead; O 1s at 539.9 eV in H2O gas (as given by Ozaki et al., 2016); C 1s at 290.84 eV in CH4 gas (as given by Wang and Chong, 2025); Si 2p3/2 at 107.1 eV in SiH4 gas (our estimate from the 107.3 eV that Ozaki et al., 2016 give for Si 2p, which we take for the doublet's centre). ", "known_errors": "Our lab check was on OH, water and small molecules on oxides, half of them on TiO₂. r²SCAN missed 14 measured shifts between two lines of one element in one sample by 0.30 eV on average, or 11% of their mean size (HSE06 by 0.31 eV and PBEsol by 0.29 eV), and by 1.1 at most, and had the right sign in 14 of the 14 of 0.2 eV or more. It missed 4 distances between lines of unlike elements by 0.34 eV on average, or 0.16% (HSE06 by 0.26 eV and PBEsol by 0.53 eV), and by 0.5 at most. That met our own marks. It had no case like this one, with such a species on this sort of substrate, so these values' errors may be larger. A transition metal's own line in a compound is less sure: r²SCAN missed 6 measured shifts of Ti, Cr, Fe and Co between gases by 0.45 eV on average, or 18% (HSE06 by 0.30 eV). The scale of Co is set in a metallic crystal, and carries over to other materials less well. On such scales r²SCAN's binding energies of gases were off from measurements by -0.1 to +0.1 eV for Sn, -1.2 to -0.3 eV for Ti, -1.1 to -0.3 eV for Cr, +0.3 to +0.4 eV for Fe and +0.2 to +0.9 eV for Co (at most 0.3%), and no other element was tested. A distance between such a line and another element's has that error too, and shifts between like compounds should be surer. On the molecules by which we chose the PAW files, r²SCAN's shifts differed on average from those of all-electron PySCF, whose whole core relaxes, by 0.04 eV for Co (5%; 2 molecules; 0.17 eV in the final-state part alone), 0.03 eV for O (2%; 8 molecules; 0.05 eV in the final-state part alone), 0.05 eV for C (1%; 10 molecules; 0.03 eV in the final-state part alone) and 0.18 eV for Si (7%; 6 molecules; 0.11 eV in the final-state part alone). In tests on a few insulators and semiconductors, a line moved by 0.03 eV on average and 0.16 at most with the holes twice as far apart, at the same coverage (21 holes, in PBEsol); by 0.03 eV on average and 0.10 at most with a thicker slab (9 holes, in PBEsol); by 0.01 eV on average and 0.08 at most with a finer k-mesh (15 holes, in PBEsol); by 0.03 eV on average and 0.13 at most with a cutoff of 600 eV and exact projectors (9 holes, in r²SCAN). Between our thin slabs of one compound, the distance of the substrate's own lines from each other varies by up to about 0.4 eV (0.7 in SrTiO₃). No shift of a surface species from a free molecule was checked against measurements, and such a one also has the error of the face's vacuum level. The lines are for this coverage, and include the field of the species in the other cells. In three PBEsol tests outside metals, a quarter of the coverage moved a line by 0.14 to 0.37 eV, or 14 to 27% of the species' change to the vacuum level. A line also depends on its structure: bonds 0.02 Å shorter moved one molecule's Hf 4f by 0.22 eV.", "substrate": {"about": "Its own lines are of a hole on one atom near the clean slab's middle, which is only 5 Å under its outermost atoms, moved by their initial-state shifts to the mean of that element's atoms there.", "binding_energy_eV": {"Si 2p3/2": {"r²SCAN": 108.09, "HSE06": 108.1, "PBEsol": 107.83}, "O 1s": {"r²SCAN": 537.34, "HSE06": 537.28, "PBEsol": 537.31}}, "standard_deviation_of_those_atoms'_levels_in_r²SCAN_eV": {"Si": 0.22, "O": 0.18}, "electronic_permittivity_in_the_slab's_middle_in_r²SCAN": 2.3, "change_of_the_vacuum_level_from_the_clean_face's_in_r²SCAN_eV": 0.44}, "lines": [{"line": "Co 2p3/2", "atom": "Co1", "which_is": "Co in CCTBA (which has no bond to the surface), bonded to 5 C and Co", "atoms_like_it_with_itself": 2, "bond_lengths_ang": {"C": [1.76, 1.78, 1.78, 1.95, 1.97], "Co": [2.45]}, "height_over_the_clean_face's_outermost_heavy_atom_ang": 2.3, "binding_energy_eV": {"r²SCAN": 785.92, "HSE06": 785.72, "PBEsol": 785.88}, "shifts": [{"from": "free CCTBA's Co bonded to 5 C and Co", "eV": {"r²SCAN": -0.95, "HSE06": -0.93, "PBEsol": -0.98}, "initial-state_part_in_r²SCAN_eV": -0.4, "final-state_part_in_r²SCAN_eV": -0.55}], "in_r²SCAN": {"bader_charge_without_and_with_the_hole_e": [0.55, 0.39], "species'_gain_of_bader_electrons_with_the_hole": 0.04, "correction_for_the_hole's_images_already_included_eV": 2.61}}, {"line": "O 1s", "atom": "O2", "which_is": "O in CCTBA (which has no bond to the surface), bonded to C", "atoms_like_it_with_itself": 6, "bond_lengths_ang": {"C": [1.14]}, "height_over_the_clean_face's_outermost_heavy_atom_ang": 0.7, "binding_energy_eV": {"r²SCAN": 538.54, "HSE06": 538.57, "PBEsol": 538.52}, "shifts": [{"from": "the substrate's own line", "eV": {"r²SCAN": 1.2, "HSE06": 1.29, "PBEsol": 1.22}, "initial-state_part_in_r²SCAN_eV": 1.82, "final-state_part_in_r²SCAN_eV": -0.62}, {"from": "free CCTBA's O bonded to C", "eV": {"r²SCAN": -0.98, "HSE06": -0.94, "PBEsol": -1.02}, "initial-state_part_in_r²SCAN_eV": -0.37, "final-state_part_in_r²SCAN_eV": -0.61}], "in_r²SCAN": {"bader_charge_without_and_with_the_hole_e": [-1.14, -0.69], "species'_gain_of_bader_electrons_with_the_hole": 0.03, "range_of_the_like_atoms'_initial-state_shifts_from_this_one_eV": [-0.05, 0.1], "correction_for_the_hole's_images_already_included_eV": 2.58}}, {"line": "C 1s", "atom": "C3", "which_is": "C in CCTBA (which has no bond to the surface), bonded to H, C and 2 Co", "atoms_like_it_with_itself": 1, "bond_lengths_ang": {"H": [1.08], "C": [1.34], "Co": [1.94, 1.95]}, "height_over_the_clean_face's_outermost_heavy_atom_ang": 1.2, "binding_energy_eV": {"r²SCAN": 289.12, "HSE06": 289.06, "PBEsol": 289.27}, "shifts": [{"from": "free CCTBA's C bonded to H, C and 2 Co", "eV": {"r²SCAN": -1.07, "HSE06": -1.05, "PBEsol": -1.1}, "initial-state_part_in_r²SCAN_eV": -0.48, "final-state_part_in_r²SCAN_eV": -0.59}], "in_r²SCAN": {"bader_charge_without_and_with_the_hole_e": [-0.29, -1.25], "species'_gain_of_bader_electrons_with_the_hole": 0.04, "correction_for_the_hole's_images_already_included_eV": 2.6}}, {"line": "C 1s", "atom": "C4", "which_is": "C in CCTBA (which has no bond to the surface), bonded to O and Co", "atoms_like_it_with_itself": 6, "bond_lengths_ang": {"O": [1.14], "Co": [1.78]}, "height_over_the_clean_face's_outermost_heavy_atom_ang": 2.3, "doubt": "Its energy was slow to settle, probably as electrons drifted into a level that the hole pulls down. So every functional's value may include some or all of that transfer, and a measured line may be split, or lie higher. ", "binding_energy_eV": {"r²SCAN": 292.31, "HSE06": 292.68, "PBEsol": 292.29}, "shifts": [{"from": "free CCTBA's C bonded to O and Co (the mean of 6 such atoms, at 293.23 eV in r²SCAN, which lie from 293.15 to 293.38)", "eV": {"r²SCAN": -0.92, "HSE06": -0.91, "PBEsol": -0.95}, "initial-state_part_in_r²SCAN_eV": -0.39, "final-state_part_in_r²SCAN_eV": -0.53}], "in_r²SCAN": {"bader_charge_without_and_with_the_hole_e": [0.99, 0.43], "species'_gain_of_bader_electrons_with_the_hole": 0.04, "range_of_the_like_atoms'_initial-state_shifts_from_this_one_eV": [-0.06, 0.19], "correction_for_the_hole's_images_already_included_eV": 2.62}}, {"line": "C 1s", "atom": "C5", "which_is": "C in CCTBA (which has no bond to the surface), bonded to 2 C and 2 Co", "atoms_like_it_with_itself": 1, "bond_lengths_ang": {"C": [1.34, 1.5], "Co": [1.97, 1.97]}, "height_over_the_clean_face's_outermost_heavy_atom_ang": 2.2, "binding_energy_eV": {"r²SCAN": 289.38, "HSE06": 289.35, "PBEsol": 289.58}, "shifts": [{"from": "free CCTBA's C bonded to 2 C and 2 Co", "eV": {"r²SCAN": -0.95, "HSE06": -0.93, "PBEsol": -0.98}, "initial-state_part_in_r²SCAN_eV": -0.41, "final-state_part_in_r²SCAN_eV": -0.54}], "in_r²SCAN": {"bader_charge_without_and_with_the_hole_e": [-0.31, -1.19], "species'_gain_of_bader_electrons_with_the_hole": 0.04, "correction_for_the_hole's_images_already_included_eV": 2.61}}, {"line": "C 1s", "atom": "C6", "which_is": "C in CCTBA (which has no bond to the surface), bonded to 3 H and C", "atoms_like_it_with_itself": 3, "bond_lengths_ang": {"H": [1.09, 1.09, 1.09], "C": [1.54]}, "height_over_the_clean_face's_outermost_heavy_atom_ang": 1.9, "binding_energy_eV": {"r²SCAN": 289.41, "HSE06": 289.38, "PBEsol": 289.39}, "shifts": [{"from": "free CCTBA's C bonded to 3 H and C", "eV": {"r²SCAN": -1.07, "HSE06": -1.05, "PBEsol": -1.1}, "initial-state_part_in_r²SCAN_eV": -0.48, "final-state_part_in_r²SCAN_eV": -0.59}], "in_r²SCAN": {"bader_charge_without_and_with_the_hole_e": [-0.02, -1.13], "species'_gain_of_bader_electrons_with_the_hole": 0.03, "range_of_the_like_atoms'_initial-state_shifts_from_this_one_eV": [-0.05, 0.08], "correction_for_the_hole's_images_already_included_eV": 2.59}}, {"line": "C 1s", "atom": "C7", "which_is": "C in CCTBA (which has no bond to the surface), bonded to 4 C", "atoms_like_it_with_itself": 1, "bond_lengths_ang": {"C": [1.5, 1.53, 1.54, 1.54]}, "height_over_the_clean_face's_outermost_heavy_atom_ang": 2.5, "binding_energy_eV": {"r²SCAN": 290.22, "HSE06": 290.22, "PBEsol": 290.31}, "shifts": [{"from": "free CCTBA's C bonded to 4 C", "eV": {"r²SCAN": -0.97, "HSE06": -0.95, "PBEsol": -1.0}, "initial-state_part_in_r²SCAN_eV": -0.44, "final-state_part_in_r²SCAN_eV": -0.53}], "in_r²SCAN": {"bader_charge_without_and_with_the_hole_e": [0.14, -0.97], "species'_gain_of_bader_electrons_with_the_hole": 0.03, "correction_for_the_hole's_images_already_included_eV": 2.63}}], "agreement_of_the_functionals": {"shifts_whose_sign_they_agree_on": 8, "shifts_whose_sign_they_disagree_on": 0, "their_mean_span": "0.06 eV, or 6% of the shifts' mean size"}, "clean_face's_top_atoms'_binding_energies_in_r²SCAN_eV": ["C bonded to 3 H and Si, 0.7 Å deep: 289.31", "O bonded to 2 Si, 1.6 Å deep: 537.11"], "structure": {"about": "In Å, with z along the outward normal. The atoms with lines are numbered, and the rest of the species and the slab's nearest atoms follow.", "cell_ang": [[12.048, 0.0, 0.0], [-0.184, 12.041, 0.0], [0.0, 0.0, 27.0]], "atoms": ["Co1 0.00 0.00 0.00", "O2 -1.47 1.91 -1.61", "C3 -0.33 -1.58 -1.09", "C4 2.26 -2.34 0.00", "C5 -1.19 -1.56 -0.06", "C6 -3.49 -0.72 -0.38", "C7 -2.63 -1.83 0.26", "C -3.02 -3.17 -0.37", "C -2.88 -1.87 1.76", "Co 0.54 -2.35 0.47", "C 0.48 -2.25 2.25", "O 0.43 -2.17 3.39", "O 3.35 -2.35 -0.33", "C 0.22 -4.04 0.21", "O 0.04 -5.16 0.01", "C -0.89 1.15 -0.98", "C -0.35 0.62 1.64", "O -0.58 1.02 2.68", "C 1.65 0.54 -0.38", "O 2.71 0.89 -0.61", "H -4.09 -3.34 -0.24", "H -2.48 -4.00 0.09", "H -2.81 -3.17 -1.44", "H -3.29 -0.63 -1.45", "H -4.54 -0.95 -0.24", "H -3.29 0.25 0.10", "H -2.32 -2.68 2.23", "H -2.59 -0.93 2.24", "H -3.94 -2.04 1.96", "H -0.27 -1.75 -2.15", "O -0.44 -0.16 -3.82", "H -4.08 -5.16 -2.28", "O -2.73 -1.24 -3.88", "H 2.03 3.31 -1.45", "H 2.19 -0.90 -2.66", "O -4.94 -2.78 -3.35", "H 1.79 -3.62 -3.07", "H -5.68 -5.40 -1.60", "H 2.37 -4.83 -1.94", "C 2.30 -0.78 -3.74", "H 2.14 -1.75 -4.21", "C -5.11 -5.42 -2.53", "Si -1.63 -0.51 -4.83", "H 5.86 1.28 -1.98", "Si -3.85 -2.27 -4.42", "Si 1.00 0.36 -4.35", "O 1.03 1.86 -3.78", "H 7.21 1.90 -2.94", "H 0.85 4.33 -2.27", "H 1.27 -5.30 -3.24", "O -3.06 -3.61 -4.95"]}, "run_times": ["the ground state of a slab in VASP, in PBEsol and then r²SCAN and then HSE06, with its answer to a field (143 atoms): 1,348 s on 16 vCPUs (AMD EPYC).", "a core hole of a slab in VASP, in PBEsol and then r²SCAN and then HSE06, 7 runs (143 atoms): 752 to 1,634 s each on 16 vCPUs (AMD EPYC, Intel Xeon)."]}